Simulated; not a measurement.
{"formula": "FeAu3O6", "space_group": "C2/m", "property": "phonon spectrum", "method": {"name": "harmonic phonons by finite displacements in r²SCAN+U", "program": "The DFT code for the forces and phonopy 4.13 for the interpolation, with our own scripts for the force constants and sums", "known_error": "In our tests of r²SCAN on magnetic insulators, mostly with a U, the highest optical frequency at Γ, without any longitudinal shift, was typically 1% from the measured one and at worst 35% (17 crystals), and the entropy, which lacks the spins' part, up to 22% too low (4)."}, "notes": ["The force constants are from frozen waves at 6 distinct wavevectors, on a superlattice that is at least 8 Å across.", "The LO–TO splitting is from Born charges and ε∞ found by perturbation theory with PBEsol+U, on the crystal as relaxed in PBEsol+U, with a U of 3.5 eV on Fe, so the longitudinal modes and the highest frequency are less sure than the rest.", "On a superlattice under 10 Å across the displacements may be off by 5% or more, since it has few of the long waves on which they rest.", "The sums over the modes are given whether or not the crystal survives to each temperature, and leave out anharmonicity, thermal expansion and the spins' part.", "An instability between the calculated wavevectors could be missed, as could a weak one to a uniform strain.", "The Debye temperature is that of a Debye spectrum with the same mean frequency, and can lie far from the usual one, which rests on the sound waves.", "The dispersion's lines are in the reciprocal axes of the conventional cell, and run from Γ up to the wave that doubles the primitive cell. A point with * is interpolated, which is least sure for the lowest branches, and can make a real mode imaginary. At ζ = 0 the longitudinal modes have their shift for that direction. On a superlattice under 10 Å across, a low mode with * can be off by half or more, as one was in our test of HfVGe.", "Wavevectors q are in the reciprocal axes of the conventional cell.", "The values leave out spin–orbit coupling.", "The remaining notes are on the crystal's structure and ground state.", "In our tests on oxides, the gap in r²SCAN with a U missed measured ones by 0.5 eV on average, and was about as often too wide as too narrow.", "r²SCAN+U can choose the wrong magnetic order, or give one to a crystal that really has none."], "values": {"has_imaginary_modes": false, "highest_frequency_cm-1": 745, "optical_frequencies_at_gamma_cm-1": [103, 113, 134, 135, 142, 152, 159, 171, 229, 234, 263, 264, 268, 318, 325, 501, 522, 578, 591, 602, 617, 629, 634, 657, 666, 723, 728], "frequencies_at_zone_boundary_cm-1": {"q = (1, 0, 1/2)": [38, 64, 79, 99, 116, 124, 141, 147, 158, 180, 213, 215, 230, 236, 238, 292, 310, 335, 504, 532, 583, 589, 590, 618, 627, 639, 656, 666, 722, 728], "q = (1/2, 1/2, 0)": [51, 74, 92, 93, 110, 131, 146, 149, 180, 192, 198, 223, 228, 236, 253, 280, 297, 302, 524, 536, 557, 574, 580, 641, 642, 644, 658, 686, 722, 731], "q = (1, 0, 0)": [69, 83, 85, 90, 129, 149, 152, 156, 166, 200, 200, 205, 223, 242, 258, 264, 307, 329, 519, 537, 549, 560, 574, 620, 631, 644, 652, 700, 736, 744], "q = (0, 0, 1/2)": [77, 79, 89, 92, 111, 133, 138, 163, 186, 189, 199, 201, 214, 223, 261, 289, 296, 318, 529, 541, 545, 570, 571, 618, 636, 642, 647, 698, 734, 745], "q = (1/2, 1/2, 1/2)": [79, 80, 91, 111, 115, 134, 136, 154, 164, 195, 198, 206, 211, 260, 270, 278, 289, 302, 524, 537, 559, 573, 582, 626, 643, 645, 651, 680, 723, 732]}, "dispersion_cm-1": {"(ζ, 0, 0)": {"ζ = 0": [0, 0, 0, 103, 113, 134, 135, 152, 152, 159, 171, 230, 246, 263, 266, 268, 322, 325, 501, 522, 579, 591, 602, 617, 634, 636, 657, 704, 723, 728], "ζ = 1/2*": [46, 48, 86, 95, 105, 133, 157, 160, 161, 171, 176, 221, 242, 252, 257, 271, 314, 325, 515, 526, 561, 579, 584, 621, 633, 644, 649, 704, 730, 735], "ζ = 1": [69, 83, 85, 90, 129, 149, 152, 156, 166, 200, 200, 205, 223, 242, 258, 264, 307, 329, 519, 537, 549, 560, 574, 620, 631, 644, 652, 700, 736, 744]}, "(0, ζ, 0)": {"ζ = 0": [0, 0, 0, 103, 116, 134, 135, 142, 152, 166, 171, 229, 234, 264, 264, 268, 317, 337, 501, 522, 578, 591, 617, 623, 629, 657, 661, 666, 723, 728], "ζ = 1/2*": [54, 72, 86, 103, 113, 122, 137, 163, 179, 195, 200, 210, 228, 245, 248, 282, 296, 306, 512, 542, 559, 575, 583, 640, 646, 646, 650, 685, 722, 732], "ζ = 1": [69, 83, 85, 90, 129, 149, 152, 156, 166, 200, 200, 205, 223, 242, 258, 264, 307, 329, 519, 537, 549, 560, 574, 620, 631, 644, 652, 700, 736, 744]}, "(0, 0, ζ)": {"ζ = 0": [0, 0, 0, 103, 113, 134, 135, 142, 152, 159, 185, 229, 246, 263, 268, 273, 318, 325, 501, 522, 579, 591, 602, 617, 632, 634, 657, 703, 723, 728], "ζ = 1/4*": [34, 52, 77, 101, 108, 124, 140, 157, 165, 176, 185, 218, 236, 246, 262, 282, 312, 318, 511, 527, 565, 584, 591, 619, 635, 639, 648, 699, 729, 737], "ζ = 1/2": [77, 79, 89, 92, 111, 133, 138, 163, 186, 189, 199, 201, 214, 223, 261, 289, 296, 318, 529, 541, 545, 570, 571, 618, 636, 642, 647, 698, 734, 745]}}, "density_of_states": {"bin_width_cm-1": 40, "percent_of_modes": [1, 6, 11, 9, 9, 9, 7, 7, 1, 0, 0, 0, 2, 7, 8, 7, 8, 3, 7]}, "mean_frequency_cm-1": 357, "mean_frequency_by_element_cm-1": {"Fe": 239, "Au": 158, "O": 477}, "debye_temperature_of_the_mean_frequency_K": 686, "widest_gap_cm-1": 164, "branch_groups": [{"branches": 18, "range_cm-1": [0, 337], "kinetic_energy_percent": {"Au": 48, "O": 37, "Fe": 16}}, {"branches": 12, "range_cm-1": [501, 745], "kinetic_energy_percent": {"O": 95}}], "zero_point_energy_meV_per_atom": 66.5, "vibrational_free_energy_meV_per_atom": {"50 K": 66, "100 K": 64, "200 K": 53, "298 K": 35, "600 K": -58, "1000 K": -235}, "vibrational_entropy_J_per_K_mol_atoms": {"50 K": 1.9, "100 K": 6.3, "200 K": 14.6, "298 K": 21.4, "600 K": 36.3, "1000 K": 48.4}, "isochoric_heat_capacity_J_per_K_mol_atoms": {"50 K": 3.9, "100 K": 9.0, "200 K": 15.2, "298 K": 18.9, "600 K": 23.0, "1000 K": 24.2}, "isochoric_specific_heat_at_298_K_J_per_g_K": 0.254, "mean_on_site_force_constant_N_per_m": {"Fe": 219, "Au": 465, "O": 254}, "rms_displacement_along_one_axis_at_298_K_Å": {"Fe": 0.073, "Au": 0.067, "O": 0.092}, "rms_displacement_along_one_axis_at_0_K_Å": {"Fe": 0.039, "Au": 0.028, "O": 0.056}, "rms_displacement_by_axis_at_298_K_Å": {"Fe": {"a": 0.072, "b": 0.066, "c": 0.081}, "Au": {"a": 0.068, "b": 0.06, "c": 0.072}, "O": {"a": 0.097, "b": 0.072, "c": 0.103}}}, "structure": {"cell": {"a": 9.36, "b": 6.309, "c": 4.382, "beta": 90.78}, "sites": [["Fe", "2a", 0, 0, 0], ["Au", "2b", 0, 0.5, 0], ["Au", "4f", 0.25, 0.25, 0.5], ["O", "4i", 0.1721, 0, 0.7172], ["O", "8j", 0.0837, 0.2486, 0.217]], "relaxed_in": "r²SCAN+U (U = 2.5 eV on Fe)", "starting_structure": "a guess, made by putting other elements into another crystal's structure, and relaxing or resizing it with learned potentials"}, "ground_state": {"method": "r²SCAN+U", "program": "dft", "energy_above_hull_meV_per_atom": 0, "magnetic_order": "antiferromagnetic"}, "notes_on_the_results": {"notes": ["The optical frequencies at Γ are without the shift of the longitudinal modes, which takes none above the highest.", "The zone's boundary is listed only where a wave doubles the cell. The softest mode there has 85% of its kinetic energy on Au and 12% on O. Au moves furthest.", "The forces are those of its calculated antiferromagnetic order at 0 K."]}, "run_times": {"this_property": ["r²SCAN+U single point, 85 runs (spin-polarised): from 17 s (20 atoms, 96 k-points) to 95 s (40 atoms, 48 k-points) on 16 vCPUs (AMD EPYC), summing to 86 min.", "PBEsol+U single point (20 atoms, 48 k-points, spin-polarised): 20 s on 4 vCPUs (AMD EPYC).", "PBEsol+U single point, 2 runs (20 atoms, spin-polarised): 16 s (144 k-points) and 17 s (192 k-points) on 16 vCPUs (AMD EPYC).", "PBEsol+U relaxation (20 atoms, 75 k-points, spin-polarised, 6 steps): 15 s on 16 vCPUs (AMD EPYC).", "PBEsol+U single point with band energies, 3 runs (20 atoms, 144 k-points, spin-polarised): from 15 s (bands at 15 k-points) to 34 s (bands at 145 k-points) on 16 vCPUs (AMD EPYC), summing to 69 s.", "PBEsol+U DFPT permittivity and Born charges with their ground state (20 atoms, 96 k-points, further k-points of its own for the field's response, spin-polarised): 2.8 min on 16 vCPUs (AMD EPYC).", "phonopy, phonon spectrum and thermal properties from given force constants (10 atoms): 3 s on 4 vCPUs (Intel Xeon).", "phonopy, phonon density of states from given force constants (10 atoms): 2 s on 4 vCPUs (AMD EPYC).", "phonopy, phonon dispersion from given force constants (10 atoms): 2 s on 4 vCPUs (Intel Xeon).", "Together these used 24 vCPU-hours."]}}